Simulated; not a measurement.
{"formula": "Gd2HfO5", "space_group": "C2/c", "property": "dielectric response", "method": {"name": "r²SCAN finite displacements for the vibrations and the Born charges, by forces and Berry phases, and HSE06 perturbation theory for the electronic permittivity, at 0 K, in its magnetic order", "program": "dft", "known_error": "In our tests of this method on magnetic insulators in which HSE06 gave a value, most of them with a U, the electronic permittivity was typically 5% from the measured one (12 crystals, whose mean errors reached 10%), and the static one typically 7% (15, many measured at room temperature, whose mean errors reached 21%)."}, "notes": ["Perturbation theory here doesn't take r²SCAN with spin, so the electronic permittivity is HSE06's, on the same structure.", "The indices and the reflectance, at normal incidence, hold well below the gap and above the vibrations, and the polarisability is by Clausius and Mossotti's relation. A single permittivity is a mean over directions, and the single index and the reflectance follow from the mean electronic permittivity. The principal indices are listed lowest first, and the birefringence is their spread.", "Tensors have x along a and y in the plane of a and b, and a Born tensor is that of the atom at its site's listed position, with a row for each direction of the field. An element's sites are numbered in the structure's order.", "The listed frequencies are harmonic, at Γ and transverse, with each degenerate set given once. Stability away from Γ wasn't calculated.", "The values leave out spin–orbit coupling.", "The remaining notes are on the crystal's structure and ground state.", "The gap in r²SCAN is typically 20 to 30% too narrow, by our tests.", "r²SCAN can choose the wrong magnetic order, or give one to a crystal that really has none."], "caution": "The crystal's structure or ground state is in some doubt; see the notes after the results.", "values": {"static_permittivity": 20.4, "electronic_permittivity": 3.87, "ionic_permittivity": 16.5, "refractive_index": 1.97, "principal_refractive_indices": [1.927, 1.973, 1.999], "birefringence": 0.072, "reflectance_below_the_gap": 0.106, "electronic_polarisability_Å3_per_formula_unit": 13.5, "static_permittivity_tensor": [[17.6, 0, -0.9], [0, 25.0, 0], [-0.9, 0, 18.7]], "electronic_permittivity_tensor": [[3.89, 0, -0.03], [0, 4.0, 0], [-0.03, 0, 3.72]], "born_charges_e": [{"site": "Gd", "mean": 3.9, "tensor": [[4.08, -0.18, -0.11], [-0.18, 3.97, 0.07], [-0.17, 0.02, 3.65]]}, {"site": "Hf", "mean": 5.32, "tensor": [[4.98, -0.34, -0.02], [-0.16, 5.97, 0.11], [0.11, 0.09, 5.02]]}, {"site": "O1", "mean": -2.64, "tensor": [[-2.2, 0, 0.83], [0, -2.62, 0], [0.94, 0, -3.11]]}, {"site": "O2", "mean": -2.63, "tensor": [[-2.21, -0.76, 0.44], [-0.81, -2.97, 0.15], [0.43, 0.26, -2.7]]}, {"site": "O3", "mean": -2.62, "tensor": [[-3.26, 0.24, -0.74], [0.22, -2.68, -0.4], [-0.79, -0.43, -1.91]]}], "infrared_active_frequencies_cm-1": [83, 92, 110, 114, 149, 151, 160, 170, 183, 209, 216, 235, 247, 322, 331, 344, 384, 402, 454, 460, 464, 494, 587, 597], "permittivity_that_each_adds": [0.17, 1.77, 0.37, 0.14, 0.84, 1.62, 0.67, 0.74, 1.49, 1.11, 0.37, 0.16, 0.68, 0.95, 1.86, 1.46, 0.33, 0.84, 0.02, 0.65, 0.1, 0.1, 0.04, 0.05], "other_optical_frequencies_cm-1": [60, 77, 111, 123, 163, 174, 225, 231, 266, 314, 366, 367, 405, 430, 462, 507, 520, 526, 543, 667, 713], "highest_polar_longitudinal_frequency_cm-1": 691}, "structure": {"cell": {"a": 12.011, "b": 5.507, "c": 7.67, "beta": 113.87}, "sites": [["Gd", "8f", 0.1426, 0.4878, 0.2624], ["Hf", "4a", 0, 0, 0], ["O", "4e", 0, 0.1704, 0.25], ["O", "8f", 0.0761, 0.3221, 0.9624], ["O", "8f", 0.1711, 0.1599, 0.6421]], "relaxed_in": "r²SCAN", "starting_structure": "a calculated one from the Alexandria database"}, "ground_state": {"method": "r²SCAN", "program": "dft", "energy_above_hull_meV_per_atom": 60, "magnetic_order": "antiferromagnetic"}, "notes_on_the_results": {"notes": ["Of the 16.5 that the ions add to the mean permittivity, 1.86 comes from the vibration at 331 cm⁻¹ (kinetic energy 91% O), 1.77 from that at 92 cm⁻¹ (37% Hf, 32% Gd and 31% O) and 1.62 from that at 151 cm⁻¹ (58% O and 34% Gd). The lowest vibration that adds 0.1 or more is at 83 cm⁻¹ (48% Hf and 44% Gd), and adds 0.17. The polar vibrations' mean frequency, weighted by what each adds and taken over inverse squares, is 169 cm⁻¹.", "The lowest optical vibration's kinetic energy is 88% Gd and 12% O, and the highest one's 99% O.", "The structure's symmetry forbids piezoelectricity.", "For comparison, the crystal was relaxed again and calculated wholly in PBEsol. Its volume there is 1.4% smaller. Its gap on the k-mesh is then 3.54 eV. That gives a mean electronic permittivity of 4.59 and a static one of 21.4, with the lowest vibration at 66 cm⁻¹. That relaxation, and any run in PBEsol with phonons or Berry phases, count in this record's times, but not in its values.", "The remaining notes are on the crystal's structure and ground state.", "Another structure of this formula, one from the Materials Project in space group Pnma, lies 11 meV per atom below the crystal."]}, "run_times": {"this_property": ["r²SCAN finite-difference Γ-point phonons with their ground state (16 atoms, 36 k-points, spin-polarised): 7.3 min on 16 vCPUs (AMD EPYC).", "r²SCAN single point with Berry-phase polarisation, 25 runs (16 atoms, 48 k-points, spin-polarised): 12 to 20 s each on 16 vCPUs (AMD EPYC), summing to 6.5 min.", "HSE06 single point (16 atoms, 12 k-points, spin-polarised): 34 s on 16 vCPUs (AMD EPYC).", "HSE06 DFPT permittivity and Born charges with their ground state (16 atoms, 12 k-points, further k-points of its own for the field's response, spin-polarised): 7.3 min on 16 vCPUs (AMD EPYC).", "PBEsol single point (16 atoms, 36 k-points, spin-polarised): 23 s on 4 vCPUs (AMD EPYC).", "PBEsol single point (16 atoms, 200 k-points, spin-polarised): 34 s on 16 vCPUs (Intel Xeon).", "PBEsol relaxation (16 atoms, 36 k-points, spin-polarised, 6 steps): 14 s on 16 vCPUs (AMD EPYC).", "PBEsol single point with band energies, 2 runs (16 atoms, 200 k-points, spin-polarised): 28 s (bands at 53 k-points) and 40 s (bands at 158 k-points) on 16 vCPUs.", "PBEsol DFPT Γ-point phonons, permittivity and Born charges with their ground state (16 atoms, 45 k-points, further k-points of its own for the field's response, spin-polarised): 1.9 min on 16 vCPUs (AMD EPYC).", "Together these used 6.8 vCPU-hours."]}}